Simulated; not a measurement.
{"formula": "PdGeS3", "space_group": "C2/m", "property": "quasiparticle band gap", "method": {"name": "G₀W₀ from r²SCAN, without phonons or spin–orbit coupling, but for the values that name the coupling", "program": "dft", "known_error": "In our tests on nine compounds of Fe, Co, Ni, Ru or Pt without moments, whose gaps are under 3 eV, G₀W₀ from r²SCAN missed the measured gap by 0.25 eV on average, and was usually too wide."}, "notes": ["For the gap with spin–orbit coupling, each band edge is moved as the coupling moves it in r²SCAN.", "Excitons absorb light below this gap: by some tens of meV in a covalent semiconductor, by up to several tenths of an eV in an oxide, and by 1 to 4 eV where molecular ions or separate groups, such as NO₂⁻ or VO₄³⁻, hold them.", "The DFT code gives the quasiparticle levels, and our own scripts extrapolate them in plane waves and k-points and interpolate them onto a denser mesh of k-points.", "Coordinates of k are in the reciprocal axes of the conventional cell."], "structure": {"cell": {"a": 14.185, "b": 3.462, "c": 9.102, "beta": 106.76}, "sites": [["Pd", "4i", 0.1137, 0, 0.4724], ["Ge", "4i", 0.4145, 0, 0.1917], ["S", "4i", 0.1289, 0, 0.9679], ["S", "4i", 0.3227, 0, 0.3543], ["S", "4i", 0.4221, 0, 0.7073]], "relaxed_in": "r²SCAN+rVV10", "starting_structure": "a calculated one from the Materials Project"}, "values": {"band_gap_eV": 2.26, "gap_type": "indirect", "valence_top_at": "near k = (0.25, 0, 0.42)", "conduction_bottom_at": "near k = (0.08, 0.23, 0.48)", "least_direct_gap_eV": 2.56, "least_direct_gap_at": "zone-boundary point k = (0, 0, 0.5)", "numerical_error_eV": 0.07, "quasiparticle_weight_at_valence_top": 0.74, "quasiparticle_weight_at_conduction_bottom": 0.76, "gap_between_the_same_states_in_r²SCAN_eV": 1.36, "gap_between_the_same_states_with_bare_exchange_eV": 8.4, "band_gap_with_spin_orbit_eV": 2.25, "conduction_bottom_with_spin_orbit_at": "near k = (0.02, 0.23, −0.5)", "least_direct_gap_with_spin_orbit_eV": 2.56}, "ground_state": {"method": "r²SCAN+rVV10", "program": "dft", "energy_above_hull_meV_per_atom": 0, "band_gap_eV": 1.33, "magnetic_order": "none"}, "notes_on_the_results": {"notes": ["G₀W₀ starts from r²SCAN without rVV10, whose gap on this structure is 1.35 eV.", "On 80 k-points, with the screening and the empty bands cut off at 100 eV, G₀W₀'s gap is an unconverged 2.23 eV. Extrapolating the mesh, from 36 and 80 points, changes that by 0.00 eV. Extrapolating the basis, by runs with harder PAW files and cutoffs of up to 260 eV on a coarser mesh, and by a remainder that is fitted to higher cutoffs in small cells, changes it by +0.02 eV. An edge lies between the mesh's points, where the correction is interpolated. The numerical error is about ±0.07 eV, mostly from the basis.", "Spin–orbit coupling changes r²SCAN's gap by under 0.02 eV."]}, "run_times": {"this_property": ["G₀W₀@r²SCAN quasiparticle energies with their ground state, 2 runs (10 atoms): 13 s (36 k-points, 536 bands, 100 eV screening cutoff) and 29 s (3 k-points, 2,087 bands, 260 eV screening cutoff) on 16 vCPUs (AMD EPYC).", "G₀W₀@r²SCAN quasiparticle energies with their ground state (10 atoms, 80 k-points, 536 bands, 100 eV screening cutoff): 31 s on 60 vCPUs (Intel Xeon).", "G₀W₀@r²SCAN quasiparticle energies with their ground state, 3 runs (10 atoms, 3 k-points): from 9 s (536 bands, 100 eV screening cutoff) to 32 s (1,080 bands, 165 eV screening cutoff) on 4 vCPUs (AMD EPYC), summing to 61 s.", "r²SCAN+rVV10 single point with band energies, 2 runs (10 atoms, 60 k-points): 9 s (bands at 5 k-points) and 12 s (bands at 33 k-points) on 4 vCPUs (AMD EPYC).", "r²SCAN single point, 2 runs (10 atoms): 12 s (60 k-points) and 22 s (225 k-points) on 4 vCPUs (AMD EPYC).", "r²SCAN single point with band energies (10 atoms, 60 k-points, bands at 104 k-points): 7 s on 16 vCPUs (AMD EPYC).", "r²SCAN single point with band energies, 2 runs (10 atoms, 60 k-points): 12 s (bands at 56 k-points) and 12 s (bands at 52 k-points) on 4 vCPUs (AMD EPYC).", "r²SCAN+SOC single point with band energies (10 atoms, 60 k-points, with a search for the band edges over many further k-points): 14 s on 16 vCPUs (AMD EPYC).", "r²SCAN single point with band energies (10 atoms, 60 k-points, bands at 5 k-points): 8 s on 4 vCPUs (AMD EPYC).", "Together these used 58 vCPU-minutes."]}}